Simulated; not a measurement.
{"formula": "K3AcBi2S6", "space_group": "C2/m", "property": "lattice thermal conductivity", "of": {"temperature_K": 300}, "method": {"name": "the phonons' Boltzmann equation with three-phonon, four-phonon and isotope scattering, and wave-like tunnelling between branches, on forces from r²SCAN+rVV10", "program": "The DFT code, phono3py 4.13 and FourPhonon 1.3, with our own scripts for the force constants", "known_error": "In our test of r²SCAN near 300 K on 7 crystals with such strongly damped phonons, it was typically a factor of 1.4 from the measured value, and mostly too low."}, "notes": ["The crystal is taken as perfectly ordered, and any mixing of its elements on one kind of site, as in a solid solution, would usually lower the conductivity, and greatly if their masses differ widely.", "The conductivity is a mean over directions, for the perfect lattice as it is at 0 K, whether or not that survives to this temperature.", "The force constants were fitted to the forces in 118 randomly displaced supercells, with Born charges found by perturbation theory with r²SCAN.", "The strongest bonds set the cubic forces' share, which says little of a loosely held atom.", "The carriers' medians are weighted by the heat that each mode carries, and that of the free path needn't be the product of the other two. These medians follow whichever modes still carry the heat, so more scattering can raise them.", "Branches are counted from the lowest at each wavevector.", "The phonons' mesh has 810 wavevectors, and a listed mode's share of the heat is that of all its equivalent wavevectors together. The modes nearest Γ also stand for the longer waves that the mesh misses, so their shares, and those of the lowest frequencies, depend on the mesh. The four-phonon rates are sampled at random, so the lifetime and share of a mode that is scattered mostly that way can be far off.", "Tunnelling between branches is in the conductivity, and is left out of the shares of the heat and of the medians.", "Ac is taken as one isotope, and the defects that radioactive decay leaves in a real crystal, which lower its conductivity, are left out.", "Wavevectors q are in the reciprocal axes of the conventional cell.", "The vibrations are calculated without spin–orbit coupling, which can shift them with such heavy atoms.", "The remaining notes are on the crystal's structure and ground state.", "Without spin–orbit coupling, the gap in r²SCAN+rVV10 of a compound of Pb, Bi or Po can be far wider than the real one, as it is in PbTe and Bi₂Te₃.", "With spin–orbit coupling a gap in r²SCAN+rVV10 is usually too narrow, so it needn't be nearer the real one than the gap without."], "caution": "Some of these results are doubtful; see the notes after them.", "structure": {"cell": {"a": 7.283, "b": 12.619, "c": 7.725, "beta": 108.37}, "sites": [["K", "2a", 0, 0, 0], ["K", "4g", 0, 0.3337, 0], ["Bi", "4h", 0, 0.1668, 0.5], ["Ac", "2d", 0, 0.5, 0.5], ["S", "4i", 0.2262, 0, 0.7158], ["S", "8j", 0.2447, 0.3269, 0.7152]], "relaxed_in": "r²SCAN+rVV10", "starting_structure": "a calculated one from the Alexandria database"}, "values": {"conductivity_W_per_m_K": 1.4, "conductivity_by_axis_W_per_m_K": {"a": 1.7, "b": 1.5, "c": 1.1}, "principal_conductivities_W_per_m_K": [0.95, 1.5, 1.7], "isotopically_pure_conductivity_W_per_m_K": 1.4, "conductivity_in_100_nm_grains_W_per_m_K": 1.0, "conductivity_by_axis_within_one_100_nm_grain_W_per_m_K": {"a": 1.3, "b": 1.2, "c": 0.73}, "frequency_below_which_heat_is_carried_in_100_nm_grains_cm-1": {"50%": 46, "90%": 109}, "percent_of_heat_by_the_lowest_three_branches_in_100_nm_grains": 54, "lattice_thermal_diffusivity_mm2_per_s": 0.98, "isochoric_heat_capacity_MJ_per_m3_K": 1.41, "heat_carriers": {"median_free_path_nm": 18, "median_speed_km_per_s": 1.9, "median_lifetime_ps": 8.8, "percent_of_heat_capacity_that_carries_half_the_heat": 0.72}, "frequency_below_which_heat_is_carried_cm-1": {"50%": 31, "90%": 91}, "percent_of_heat_by_frequency_cm-1": {"0 to 20": 28, "20 to 40": 29, "40 to 60": 17, "60 to 80": 12, "80 to 100": 4, "100 to 120": 3, "120 to 140": 3, "over 140": 3}, "percent_of_heat_by_branch": {"1": 24, "2": 25, "3": 17, "4": 6, "5": 3, "6": 4, "7 to 36": 21}, "modes_that_carry_the_most_heat": [{"branch": 3, "at": "q = (0, 0, 1/9)", "equivalent_wavevectors": 2, "frequency_cm-1": 18, "speed_km_per_s": 3.5, "lifetime_ps": 79, "percent_of_heat": 4.3}, {"branch": 2, "at": "q = (1/9, 0, −1/9)", "equivalent_wavevectors": 2, "frequency_cm-1": 12, "speed_km_per_s": 2.0, "lifetime_ps": 170, "percent_of_heat": 3.1}, {"branch": 1, "at": "q = (0, 1/5, 1/9)", "equivalent_wavevectors": 4, "frequency_cm-1": 15, "speed_km_per_s": 2.2, "lifetime_ps": 68, "percent_of_heat": 2.8}, {"branch": 3, "at": "q = (1/9, 0, 0)", "equivalent_wavevectors": 2, "frequency_cm-1": 21, "speed_km_per_s": 3.9, "lifetime_ps": 30, "percent_of_heat": 2.3}, {"branch": 3, "at": "q = (0, 1/5, 0)", "equivalent_wavevectors": 2, "frequency_cm-1": 22, "speed_km_per_s": 4.1, "lifetime_ps": 26, "percent_of_heat": 2.3}, {"branch": 1, "at": "q = (0, 1/5, 0)", "equivalent_wavevectors": 2, "frequency_cm-1": 9, "speed_km_per_s": 1.7, "lifetime_ps": 140, "percent_of_heat": 2.1}, {"branch": 1, "at": "q = (1/9, 0, −1/9)", "equivalent_wavevectors": 2, "frequency_cm-1": 12, "speed_km_per_s": 1.9, "lifetime_ps": 120, "percent_of_heat": 2.0}, {"branch": 2, "at": "q = (0, 1/5, 1/9)", "equivalent_wavevectors": 4, "frequency_cm-1": 17, "speed_km_per_s": 2.7, "lifetime_ps": 28, "percent_of_heat": 1.8}], "heat_capacity_weighted_anharmonic_linewidth_percent_of_frequency": 5.9, "cubic_forces_at_classical_thermal_displacements_percent_of_harmonic": 20, "four_phonon_percent_of_heat_carrying_phonons_scattering": 16, "tunnelling_percent_of_conductivity": 17}, "ground_state": {"method": "r²SCAN+rVV10", "program": "dft", "energy_above_hull_meV_per_atom": 0, "magnetic_order": "none"}, "notes_on_the_results": {"notes": ["The direction of the lowest principal value lies 7° from the normal to a and b.", "The conductivity would be 18% higher without four-phonon scattering, and unchanged in the relaxation-time approximation.", "Our own correction for the longest sound waves, which phono3py's mesh samples poorly, gives 12% of the conductivity.", "The grains' walls are taken to scatter every phonon. The conductivity in grains includes 0.24 W/(m K) of tunnelling, which was calculated again with the walls' scattering added to the modes' widths. The values by axis within one grain include tunnelling.", "Tunnelling isn't calculated again for the mean values without four-phonon scattering and with one isotope of each element, but is held at 0.24 W/(m K).", "By the fitted force constants, the lowest optical mode at Γ is 39 cm⁻¹, moving the atoms mostly along c, with 94% of its kinetic energy on Bi; and the lowest mode of the waves that double the cell, at q = (0, 0, 1/2), is 33 cm⁻¹, moving the atoms mostly along a, with 63% of its kinetic energy on Bi and 27% on Ac. Under 40 cm⁻¹ the fit can be off by tens of cm⁻¹, and can hide a weak instability. A mode can be low because its atoms are heavy, so these shares needn't show which atom is held most loosely.", "At 300 K its phonons are strongly damped. Heat then also shifts their frequencies, which is left out, and can change the value by a third or more.", "A separate calculation of its harmonic spectrum, by frozen waves, found no imaginary mode at its own wavevectors."]}, "run_times": {"this_property": ["Drawing of randomly displaced supercells: 1 s on 4 vCPUs (Intel Xeon).", "r²SCAN+rVV10 single point, 122 runs: from 23 s (36 atoms, 6 k-points) to 2.8 min (60 atoms, 6 k-points) on 16 vCPUs, summing to 2.4 h.", "r²SCAN DFPT permittivity and Born charges with their ground state (12 atoms, 45 k-points, 96-point k-mesh for the field's response in a reduced basis, 960-point k-mesh for the sum of the electric susceptibility): 5.0 min on 16 vCPUs (Intel Xeon).", "phono3py and FourPhonon, phonon Boltzmann transport with three-phonon scattering and randomly sampled four-phonon processes, after a fit of force constants to given forces (12 atoms, 810 three-phonon q-points): 5.9 min on 16 vCPUs (Intel Xeon).", "Together these used 42 vCPU-hours."]}}